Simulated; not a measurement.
{"formula": "IrNb3S8", "space_group": "C2/m", "property": "optical response and colour of a metal", "method": {"name": "r²SCAN+rVV10", "program": "dft", "known_error": "In our tests on 21 metals, its reflectance near 633 nm missed the measured one by 4 percentage points in the median, but by 19 to 28 in copper, TiN and AuAl₂, and in an earlier test by 38 in VN."}, "notes": ["The spectrum is that of independent particles, without local fields or spin–orbit coupling. The free electrons' damping isn't calculated, but taken as 0.1 eV. The transitions between bands are smeared by 0.1 eV, and their lifetimes, which would smooth peaks and dips, are left out.", "A reflectance is a flat surface's at normal incidence, and the colour is that of its mirror reflection in daylight. They and ε are means over polarisations. The film is free-standing and has that mean ε, and the sunlight is AM1.5G. The sphere is far smaller than the wavelength, and a value for a range is a mean over photon energy. The dip is the lowest clear local minimum from 390 to 750 nm, and its place is only rough.", "Local fields would change ε most for light polarised perpendicular to its layers.", "The lowest plasmon is taken as the first energy at which ε₁ rises through zero with an ε₂ under 2, or under 5 if that zero is sharp. The strongest peak of energy loss can lie far higher. Over 8 eV ε₁ often grazes zero, so the plasmon can be many eV wide, and another zero could have counted. Its energy hasn't been tested against measurement."], "caution": "The crystal's structure or ground state is in some doubt; see the notes after the results.", "values": {"unscreened_plasma_energy_of_free_electrons_eV": 2.55, "least_unscreened_plasma_energy_over_polarisations_eV": 1.08, "polarisation_of_plasmon_and_onset": "in the direction in which the crystal conducts best", "lowest_plasmon_eV": 21.58, "interband_onset_eV": null, "reflectance_percent": {"450 nm": 27, "550 nm": 33, "633 nm": 33, "650 nm": 33}, "permittivity_at_633_nm": {"ε1": 5.3, "ε2": 7.7}, "dip_in_reflectance": {"wavelength_nm": 460, "reflectance_percent": 27}, "interband_ε2": {"0.5 eV": 35, "0.75 eV": 14, "1 eV": 8.3, "1.25 eV": 6.2, "1.5 eV": 8.5, "2 eV": 7.5, "3 eV": 5.4, "5 eV": 9.7}, "colour_CIELAB": {"L*": 64, "a*": -3, "b*": 7, "C*": 7}, "sunlight_absorbed_by_an_opaque_piece_percent": 63, "daylight_through_a_10_nm_film_percent": 49, "width_of_hyperbolic_range_eV": 0.0, "absorption_of_a_small_sphere_in_water_um2_per_um3": {"400 to 700 nm": 13, "700 to 1350 nm": 7.6}, "mean_interband_ε2_from_800_to_2500_nm": 12}, "structure": {"cell": {"a": 11.604, "b": 6.709, "c": 8.301, "beta": 134.42}, "sites": [["Ir", "2a", 0, 0, 0], ["Nb", "2b", 0, 0.5, 0], ["Nb", "4e", 0.25, 0.25, 0], ["S", "4i", 0.0346, 0, 0.7442], ["S", "4i", 0.4613, 0, 0.2563], ["S", "8j", 0.2087, 0.244, 0.2545]], "relaxed_in": "r²SCAN+rVV10", "starting_structure": "a calculated one from the Materials Project"}, "ground_state": {"method": "r²SCAN+rVV10", "program": "dft", "energy_above_hull_meV_per_atom": 101, "magnetic_order": "none"}, "notes_on_the_results": {"notes": ["The free electrons' plasma energy is 2.55 eV (3.1 along b, 3.0 along a and 1.1 perpendicular to the ab plane). The plasmon is given for light polarised in the direction in which the crystal conducts best. That polarisation's ε₁ first rises through zero at 1.22 eV, but with an ε₂ of 7.5 that is too damped to count as a plasmon. The lowest zero that is sharp, or has little loss, is the plasmon at 21.58 eV.", "Up to 8 eV, the mean ε₂ of the transitions between bands has local peaks of 10 at 1.6 eV and 11 at 4.8 eV. For light polarised in the direction in which the crystal conducts best, the ε₂ of the transitions between bands is already over 1 at 0.3 eV, the lowest energy that is looked at, so no onset is given. A clear window, in which it stays under 1 just above the plasmon, is looked for only where the plasmon lies under 5 eV.", "At 633 nm, by axis, ε is 3.2 + 9.5i at 4° from a, 4.8 + 10i along b and 7.9 + 3.5i nearly perpendicular to the ab plane. Depending on the polarisation, the reflectance runs from 25 to 36%, a contrast of 11 points.", "Between 0.5 and 5 eV, a small sphere of it in water absorbs with its most prominent peak at 2.55 eV, where its cross-section for each volume is 16 μm² per μm³ and ε is 3.0 + 7.1i for the polarisation that absorbs most. By 5 eV that cross-section has risen further, to 38. The sphere's plasmon needs ε₁ near −3.5 and a small ε₂.", "From 5.59 eV to 8 eV, the highest that is looked at, ε₁ is negative for one polarisation and positive for another, and that is the widest of several such stretches. But to count as hyperbolic it has to be larger in size than ε₂ in both, and no such range is 0.05 eV wide. Within that stretch it comes nearest at 7.51 eV, where ε is −1.2 + 4.4i at 4° from a and 1.5 + 5.7i nearly perpendicular to the ab plane.", "The remaining notes are on the crystal's structure and ground state.", "Another structure of this formula, one built by analogy in space group Cc, lies 47 meV per atom below the crystal."]}, "run_times": {"this_property": ["r²SCAN+rVV10 single point with independent-particle optics (12 atoms, 256 k-points, 141 bands, k·p interpolation between the k-points): 28 s on 16 vCPUs (AMD EPYC)."]}}